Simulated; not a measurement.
{"formula": "Ba2Zn4Al3Sn", "space_group": "P-4m2", "property": "orbital make-up of the electronic states", "method": {"name": "r²SCAN, with Löwdin's projections of the states", "program": "our DFT code", "known_error": "In our tests on 61 crystals, our DFT code and VASP agreed within 0.05 eV on a centre and 1 point on a share nine times in ten, but another choice of orbitals often changes a share by 10 to 60% of itself, and typically moves a centre by 0.1 eV, or by 0.3 for an early metal's d and 0.7 for a metal's p."}, "notes": ["Our DFT code projects the states on free atoms' orbitals, made orthogonal by Löwdin's method, and our own script averages over energy, so counts and shares are approximate.", "A shell's centre is the mean energy of the middle 80% of its filled states, over all its element's atoms, and its marks are the means around their 10% and 90% points. Its count includes its share of the bonds, so a formally empty shell has one too.", "In our tests against measurement (in arXiv:1505.05245 and arXiv:2007.11150), r²SCAN put the d states of Zn and Cd 1.6 to 3.2 eV too high.", "Energies are from the Fermi level, and states are counted down to −17 eV. A shell may have gaps between its marks, so its centre is a mean and needn't be a level. Weight in a distant band can pull a mark far out, and the centre too.", "Densities of states are of both spins, and are converged to about 5%, except beside narrow peaks and in dips. Those at the Fermi level are averaged over about 0.1 eV, so beside a steep edge they take in its tail.", "The rest of the states lies in shells that aren't named, such as most elements' outer s, or in no orbital, as between the atoms. Most metals' empty p shells aren't projected on, so their neighbours' counts and shares take in part of that weight.", "The empty d shell of Ba is projected on for the shares, and not for the counts.", "The d shell of Ba is wide enough to take in part of the neighbours' states, so its weight at the Fermi level can be too high.", "These states are calculated without spin–orbit coupling, which would split Ba 5p and Sn 5p."], "structure": {"cell": {"a": 4.554, "c": 11.189}, "sites": [["Ba", "2g", 0, 0.5, 0.2435], ["Zn", "1a", 0, 0, 0], ["Zn", "1b", 0.5, 0.5, 0], ["Zn", "2g", 0, 0.5, 0.6419], ["Al", "1c", 0.5, 0.5, 0.5], ["Al", "2g", 0, 0.5, 0.8801], ["Sn", "1d", 0, 0, 0.5]], "relaxed_in": "r²SCAN", "starting_structure": "a calculated one from the Alexandria database"}, "values": {"filled_shells": {"Ba 5p": {"electrons_per_atom": 6.0, "centre_eV": -13.34, "lower_mark_eV": -13.5, "upper_mark_eV": -12.5}, "Zn 3d": {"electrons_per_atom": 10.0, "centre_eV": -7.36, "lower_mark_eV": -7.6, "upper_mark_eV": -7.1}, "Al 3p": {"electrons_per_atom": 3.0, "centre_eV": -2.15, "lower_mark_eV": -7.0, "upper_mark_eV": -0.4}, "Sn 5s": {"electrons_per_atom": 1.6, "centre_eV": -7.3, "lower_mark_eV": -9.3, "upper_mark_eV": -3.0}, "Sn 5p": {"electrons_per_atom": 3.4, "centre_eV": -2.77, "lower_mark_eV": -6.6, "upper_mark_eV": -0.7}}, "states_at_the_fermi_level_per_eV_per_atom": 0.4, "mean_states_per_eV_per_atom_in_ranges_from_the_fermi_level": {"−1.5 to 0 eV": 0.5, "−0.3 to 0 eV": 0.43, "0 to 0.3 eV": 0.41, "0 to 1.5 eV": 0.28}, "shares_at_the_fermi_level_percent": {"Al 3p": 42, "Ba 5d": 29, "Sn 5p": 9, "Zn 3d": 1, "Sn 5s": 1, "the rest": 18}, "states_at_the_fermi_level_per_eV_per_atom_of_its_element": {"Ba 5d": 0.57, "Zn 3d": 0.013, "Al 3p": 0.56, "Sn 5s": 0.049, "Sn 5p": 0.37}}, "ground_state": {"method": "r²SCAN", "program": "our DFT code", "energy_above_hull_meV_per_atom": 74, "magnetic_order": "none"}, "notes_on_the_results": {"notes": ["Within 1.5 eV of the Fermi level the density of states, per eV and atom and averaged over about 0.1 eV, is highest (0.67) at −0.70 eV. It stays above half of that from −2.43 to +0.28 eV, which reaches beyond those 1.5 eV. Within 1.5 eV of the Fermi level it is lowest (0.14) at +0.90 eV."]}, "run_times": {"this_property": ["Our DFT code, r²SCAN single point with density of states, 2 runs (10 atoms, 256 k-points, 1,350-point k-mesh for the density of states): 28 to 29 s each on 16 vCPUs (AMD EPYC).", "Of these, the runs added for the analysis of the shells (methods run: r²SCAN) used 7.5 vCPU-minutes.", "Of these, the runs added for the analysis of the Fermi level (methods run: r²SCAN) used 7.7 vCPU-minutes.", "A calculation may also rest on runs that weren't added for it."]}}